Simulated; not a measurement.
{"formula": "KCe(SO4)2·H2O", "space_group": "P2_1/c", "property": "infrared spectrum", "method": {"name": "r²SCAN+U (U = 1 eV on Ce), from the harmonic vibrations at Γ and the Born charges, with those charges from Berry phases, and with the electronic permittivity in HSE06", "program": "dft", "known_error": "In our tests of r²SCAN on 200 measured infrared and Raman lines of 41 crystals, half of the frequencies were within 1.6% and nine in ten within 7%, soft ones worst, but no intensity was compared with a measurement; none of those tests was on a magnet."}, "notes": ["In our tests HSE06's electronic permittivity was 5% below the measured one in MnO, and 7 to 25% below PBEsol+U's in four oxides.", "By symmetry, the optical modes are 45Ag + 45Bg, seen in Raman spectra alone; and 44Au + 43Bu, seen in infrared spectra alone.", "Only a few kinds of bond are examined in naming a mode's motion, so it may also stretch others.", "The lines are at their harmonic, transverse frequencies. Stability away from Γ wasn't calculated. Intensities are areas, averaged over directions and for a mole of the formula as it's written. A relative one has the largest as 100, and is null where symmetry forbids the line. Brackets give the direction of the field that is absorbed. Only the main shares of the kinetic energy are given.", "Harmonic stretches of bonds to H lie several per cent above the real ones.", "The remaining notes are on the crystal's structure and ground state.", "In our tests on UO₂, CeO₂ and CeF₃, the gap in r²SCAN+U was about 1 to 3 eV too narrow (against the measured gaps in Chen and Kaltsoyannis, J. Phys. Chem. C 126, 11426, 2022; Lukens et al., Chemical Science, 2023; and Itoh et al., Journal of Luminescence, 2009).", "r²SCAN+U can choose the wrong magnetic order, or give one to a crystal that really has none."], "caution": "Some of these results are doubtful; see the notes after them.", "values": {"infrared_active_lines": 87, "strongest_line_cm-1": 1110, "its_intensity_km_per_mol": 1347, "total_intensity_km_per_mol": 10205, "highest_polar_longitudinal_frequency_cm-1": 3580, "lines": [{"frequency_cm-1": 54, "symmetry": "Bg", "relative_intensity": null, "raman_active": true, "kinetic_energy": "Ce 49%, O 45%"}, {"frequency_cm-1": 56, "symmetry": "Ag", "relative_intensity": null, "raman_active": true, "kinetic_energy": "O 43%, Ce 43%"}, {"frequency_cm-1": 62, "symmetry": "Bu (⊥ b)", "relative_intensity": 1, "raman_active": false, "kinetic_energy": "O 56%, Ce 24%"}, {"frequency_cm-1": 63, "symmetry": "Ag", "relative_intensity": null, "raman_active": true, "kinetic_energy": "O 41%, Ce 30%, S 16%"}, {"frequency_cm-1": 64, "symmetry": "Au (∥ b)", "relative_intensity": 1, "raman_active": false, "kinetic_energy": "Ce 37%, O 37%"}, {"frequency_cm-1": 71, "symmetry": "Au (∥ b)", "relative_intensity": 0, "raman_active": false, "kinetic_energy": "O 71%, S 22%", "motion": "shifts SO₄ groups"}, {"frequency_cm-1": 74, "symmetry": "Bg", "relative_intensity": null, "raman_active": true, "kinetic_energy": "K 61%, Ce 23%"}, {"frequency_cm-1": 75, "symmetry": "Ag", "relative_intensity": null, "raman_active": true, "kinetic_energy": "O 51%, Ce 23%"}, {"frequency_cm-1": 78, "symmetry": "Ag", "relative_intensity": null, "raman_active": true, "kinetic_energy": "K 64%, O 21%"}, {"frequency_cm-1": 81, "symmetry": "Bu (⊥ b)", "relative_intensity": 0, "raman_active": false, "kinetic_energy": "K 74%"}, {"frequency_cm-1": 85, "symmetry": "Au (∥ b)", "relative_intensity": 0, "raman_active": false, "kinetic_energy": "K 62%, O 20%"}, {"frequency_cm-1": 87, "symmetry": "Ag", "relative_intensity": null, "raman_active": true, "kinetic_energy": "O 40%, K 38%"}, {"frequency_cm-1": 88, "symmetry": "Bg", "relative_intensity": null, "raman_active": true, "kinetic_energy": "O 62%, K 26%"}, {"frequency_cm-1": 92, "symmetry": "Au (∥ b)", "relative_intensity": 1, "raman_active": false, "kinetic_energy": "K 47%, O 25%, Ce 23%"}, {"frequency_cm-1": 92, "symmetry": "Bg", "relative_intensity": null, "raman_active": true, "kinetic_energy": "O 51%, K 24%, Ce 19%"}, {"frequency_cm-1": 93, "symmetry": "Bu (⊥ b)", "relative_intensity": 0, "raman_active": false, "kinetic_energy": "O 75%"}, {"frequency_cm-1": 96, "symmetry": "Bu (⊥ b)", "relative_intensity": 0, "raman_active": false, "kinetic_energy": "O 57%, K 28%"}, {"frequency_cm-1": 96, "symmetry": "Au (∥ b)", "relative_intensity": 0, "raman_active": false, "kinetic_energy": "O 37%, Ce 29%, K 23%"}, {"frequency_cm-1": 97, "symmetry": "Bg", "relative_intensity": null, "raman_active": true, "kinetic_energy": "K 63%, O 25%"}, {"frequency_cm-1": 98, "symmetry": "Bu (⊥ b)", "relative_intensity": 0, "raman_active": false, "kinetic_energy": "K 54%, O 27%, Ce 15%"}, {"frequency_cm-1": 99, "symmetry": "Ag", "relative_intensity": null, "raman_active": true, "kinetic_energy": "K 36%, O 34%, Ce 19%"}, {"frequency_cm-1": 102, "symmetry": "Ag", "relative_intensity": null, "raman_active": true, "kinetic_energy": "K 48%, O 31%"}, {"frequency_cm-1": 105, "symmetry": "Bg", "relative_intensity": null, "raman_active": true, "kinetic_energy": "O 58%, S 23%", "motion": "shifts SO₄ groups"}, {"frequency_cm-1": 109, "symmetry": "Bg", "relative_intensity": null, "raman_active": true, "kinetic_energy": "O 68%, K 18%"}, {"frequency_cm-1": 110, "symmetry": "Au (∥ b)", "relative_intensity": 0, "raman_active": false, "kinetic_energy": "K 59%, O 23%"}, {"frequency_cm-1": 114, "symmetry": "Bu (⊥ b)", "relative_intensity": 3, "raman_active": false, "kinetic_energy": "O 42%, K 24%, S 20%"}, {"frequency_cm-1": 117, "symmetry": "Ag", "relative_intensity": null, "raman_active": true, "kinetic_energy": "O 82%", "motion": "turns SO₄ groups"}, {"frequency_cm-1": 120, "symmetry": "Bg", "relative_intensity": null, "raman_active": true, "kinetic_energy": "Ce 40%, O 37%, K 16%"}, {"frequency_cm-1": 122, "symmetry": "Au (∥ b)", "relative_intensity": 4, "raman_active": false, "kinetic_energy": "O 57%, K 21%"}, {"frequency_cm-1": 125, "symmetry": "Ag", "relative_intensity": null, "raman_active": true, "kinetic_energy": "O 60%, K 23%"}, {"frequency_cm-1": 127, "symmetry": "Au (∥ b)", "relative_intensity": 1, "raman_active": false, "kinetic_energy": "O 59%, K 26%"}, {"frequency_cm-1": 129, "symmetry": "Bg", "relative_intensity": null, "raman_active": true, "kinetic_energy": "O 40%, K 35%"}, {"frequency_cm-1": 130, "symmetry": "Ag", "relative_intensity": null, "raman_active": true, "kinetic_energy": "O 80%"}, {"frequency_cm-1": 131, "symmetry": "Bu (⊥ b)", "relative_intensity": 1, "raman_active": false, "kinetic_energy": "K 48%, O 38%"}, {"frequency_cm-1": 132, "symmetry": "Bu (⊥ b)", "relative_intensity": 0, "raman_active": false, "kinetic_energy": "O 79%", "motion": "turns SO₄ groups"}, {"frequency_cm-1": 136, "symmetry": "Au (∥ b)", "relative_intensity": 0, "raman_active": false, "kinetic_energy": "O 81%", "motion": "turns SO₄ groups"}, {"frequency_cm-1": 138, "symmetry": "Bg", "relative_intensity": null, "raman_active": true, "kinetic_energy": "O 61%, S 32%", "motion": "shifts SO₄ groups"}, {"frequency_cm-1": 138, "symmetry": "Bu (⊥ b)", "relative_intensity": 1, "raman_active": false, "kinetic_energy": "O 67%, S 16%"}, {"frequency_cm-1": 140, "symmetry": "Ag", "relative_intensity": null, "raman_active": true, "kinetic_energy": "O 71%"}, {"frequency_cm-1": 140, "symmetry": "Bg", "relative_intensity": null, "raman_active": true, "kinetic_energy": "O 59%, Ce 19%"}, {"frequency_cm-1": 142, "symmetry": "Au (∥ b)", "relative_intensity": 0, "raman_active": false, "kinetic_energy": "O 75%"}, {"frequency_cm-1": 145, "symmetry": "Bu (⊥ b)", "relative_intensity": 10, "raman_active": false, "kinetic_energy": "O 58%, Ce 21%"}, {"frequency_cm-1": 146, "symmetry": "Ag", "relative_intensity": null, "raman_active": true, "kinetic_energy": "O 64%, K 17%"}, {"frequency_cm-1": 150, "symmetry": "Bu (⊥ b)", "relative_intensity": 2, "raman_active": false, "kinetic_energy": "O 69%, Ce 18%"}, {"frequency_cm-1": 151, "symmetry": "Bg", "relative_intensity": null, "raman_active": true, "kinetic_energy": "O 72%"}, {"frequency_cm-1": 160, "symmetry": "Bg", "relative_intensity": null, "raman_active": true, "kinetic_energy": "O 74%, Ce 15%"}, {"frequency_cm-1": 161, "symmetry": "Ag", "relative_intensity": null, "raman_active": true, "kinetic_energy": "O 74%", "motion": "turns SO₄ groups"}, {"frequency_cm-1": 162, "symmetry": "Ag", "relative_intensity": null, "raman_active": true, "kinetic_energy": "O 68%"}, {"frequency_cm-1": 163, "symmetry": "Ag", "relative_intensity": null, "raman_active": true, "kinetic_energy": "O 68%, Ce 19%"}, {"frequency_cm-1": 164, "symmetry": "Au (∥ b)", "relative_intensity": 5, "raman_active": false, "kinetic_energy": "O 64%, S 16%, Ce 16%", "motion": "shifts SO₄ groups"}, {"frequency_cm-1": 165, "symmetry": "Bu (⊥ b)", "relative_intensity": 12, "raman_active": false, "kinetic_energy": "O 64%, Ce 22%"}, {"frequency_cm-1": 167, "symmetry": "Au (∥ b)", "relative_intensity": 3, "raman_active": false, "kinetic_energy": "O 50%, Ce 35%"}, {"frequency_cm-1": 168, "symmetry": "Bg", "relative_intensity": null, "raman_active": true, "kinetic_energy": "O 69%, Ce 17%"}, {"frequency_cm-1": 169, "symmetry": "Bu (⊥ b)", "relative_intensity": 6, "raman_active": false, "kinetic_energy": "O 67%, Ce 23%"}, {"frequency_cm-1": 171, "symmetry": "Au (∥ b)", "relative_intensity": 0, "raman_active": false, "kinetic_energy": "O 79%", "motion": "turns SO₄ groups"}, {"frequency_cm-1": 172, "symmetry": "Bg", "relative_intensity": null, "raman_active": true, "kinetic_energy": "O 73%"}, {"frequency_cm-1": 177, "symmetry": "Ag", "relative_intensity": null, "raman_active": true, "kinetic_energy": "O 71%"}, {"frequency_cm-1": 181, "symmetry": "Au (∥ b)", "relative_intensity": 0, "raman_active": false, "kinetic_energy": "O 75%, S 16%"}, {"frequency_cm-1": 183, "symmetry": "Bu (⊥ b)", "relative_intensity": 2, "raman_active": false, "kinetic_energy": "O 85%"}, {"frequency_cm-1": 186, "symmetry": "Bg", "relative_intensity": null, "raman_active": true, "kinetic_energy": "O 72%, Ce 20%", "motion": "stretches Ce–O"}, {"frequency_cm-1": 187, "symmetry": "Au (∥ b)", "relative_intensity": 5, "raman_active": false, "kinetic_energy": "O 63%, Ce 30%"}, {"frequency_cm-1": 189, "symmetry": "Ag", "relative_intensity": null, "raman_active": true, "kinetic_energy": "O 79%", "motion": "shifts H₂O groups"}, {"frequency_cm-1": 191, "symmetry": "Bu (⊥ b)", "relative_intensity": 3, "raman_active": false, "kinetic_energy": "O 83%"}, {"frequency_cm-1": 197, "symmetry": "Ag", "relative_intensity": null, "raman_active": true, "kinetic_energy": "O 68%, S 15%"}, {"frequency_cm-1": 197, "symmetry": "Au (∥ b)", "relative_intensity": 0, "raman_active": false, "kinetic_energy": "O 89%", "motion": "turns SO₄ groups"}, {"frequency_cm-1": 202, "symmetry": "Au (∥ b)", "relative_intensity": 0, "raman_active": false, "kinetic_energy": "O 88%"}, {"frequency_cm-1": 204, "symmetry": "Bu (⊥ b)", "relative_intensity": 11, "raman_active": false, "kinetic_energy": "O 79%, Ce 17%", "motion": "turns SO₄ groups"}, {"frequency_cm-1": 204, "symmetry": "Bg", "relative_intensity": null, "raman_active": true, "kinetic_energy": "O 78%"}, {"frequency_cm-1": 204, "symmetry": "Ag", "relative_intensity": null, "raman_active": true, "kinetic_energy": "O 61%, Ce 28%"}, {"frequency_cm-1": 206, "symmetry": "Au (∥ b)", "relative_intensity": 0, "raman_active": false, "kinetic_energy": "O 74%"}, {"frequency_cm-1": 207, "symmetry": "Bg", "relative_intensity": null, "raman_active": true, "kinetic_energy": "O 77%"}, {"frequency_cm-1": 213, "symmetry": "Bg", "relative_intensity": null, "raman_active": true, "kinetic_energy": "O 74%"}, {"frequency_cm-1": 217, "symmetry": "Au (∥ b)", "relative_intensity": 0, "raman_active": false, "kinetic_energy": "O 84%", "motion": "shifts H₂O groups"}, {"frequency_cm-1": 219, "symmetry": "Bu (⊥ b)", "relative_intensity": 7, "raman_active": false, "kinetic_energy": "O 85%", "motion": "shifts H₂O groups"}, {"frequency_cm-1": 220, "symmetry": "Bg", "relative_intensity": null, "raman_active": true, "kinetic_energy": "O 73%, S 21%", "motion": "shifts SO₄ groups"}, {"frequency_cm-1": 222, "symmetry": "Ag", "relative_intensity": null, "raman_active": true, "kinetic_energy": "O 81%"}, {"frequency_cm-1": 241, "symmetry": "Bu (⊥ b)", "relative_intensity": 0, "raman_active": false, "kinetic_energy": "O 71%, S 23%", "motion": "shifts SO₄ groups"}, {"frequency_cm-1": 283, "symmetry": "Ag", "relative_intensity": null, "raman_active": true, "kinetic_energy": "O 85%", "motion": "shifts H₂O groups"}, {"frequency_cm-1": 284, "symmetry": "Bu (⊥ b)", "relative_intensity": 2, "raman_active": false, "kinetic_energy": "O 87%", "motion": "shifts H₂O groups"}, {"frequency_cm-1": 285, "symmetry": "Au (∥ b)", "relative_intensity": 0, "raman_active": false, "kinetic_energy": "O 86%", "motion": "shifts H₂O groups"}, {"frequency_cm-1": 286, "symmetry": "Bg", "relative_intensity": null, "raman_active": true, "kinetic_energy": "O 85%", "motion": "shifts H₂O groups"}, {"frequency_cm-1": 409, "symmetry": "Bg", "relative_intensity": null, "raman_active": true, "kinetic_energy": "O 99%", "motion": "bends SO₄ groups"}, {"frequency_cm-1": 416, "symmetry": "Bu (⊥ b)", "relative_intensity": 0, "raman_active": false, "kinetic_energy": "O 99%", "motion": "bends SO₄ groups"}, {"frequency_cm-1": 420, "symmetry": "Ag", "relative_intensity": null, "raman_active": true, "kinetic_energy": "O 99%", "motion": "bends SO₄ groups"}, {"frequency_cm-1": 426, "symmetry": "Au (∥ b)", "relative_intensity": 0, "raman_active": false, "kinetic_energy": "O 100%", "motion": "bends SO₄ groups"}, {"frequency_cm-1": 429, "symmetry": "Bg", "relative_intensity": null, "raman_active": true, "kinetic_energy": "O 98%", "motion": "bends SO₄ groups"}, {"frequency_cm-1": 432, "symmetry": "Ag", "relative_intensity": null, "raman_active": true, "kinetic_energy": "O 98%", "motion": "bends SO₄ groups"}, {"frequency_cm-1": 434, "symmetry": "Au (∥ b)", "relative_intensity": 0, "raman_active": false, "kinetic_energy": "O 98%", "motion": "bends SO₄ groups"}, {"frequency_cm-1": 439, "symmetry": "Bu (⊥ b)", "relative_intensity": 0, "raman_active": false, "kinetic_energy": "O 98%", "motion": "bends SO₄ groups"}, {"frequency_cm-1": 465, "symmetry": "Bg", "relative_intensity": null, "raman_active": true, "kinetic_energy": "O 98%", "motion": "bends SO₄ groups"}, {"frequency_cm-1": 466, "symmetry": "Ag", "relative_intensity": null, "raman_active": true, "kinetic_energy": "O 100%", "motion": "bends SO₄ groups"}, {"frequency_cm-1": 474, "symmetry": "Au (∥ b)", "relative_intensity": 0, "raman_active": false, "kinetic_energy": "O 99%", "motion": "bends SO₄ groups"}, {"frequency_cm-1": 474, "symmetry": "Bu (⊥ b)", "relative_intensity": 3, "raman_active": false, "kinetic_energy": "O 98%", "motion": "bends SO₄ groups"}, {"frequency_cm-1": 477, "symmetry": "Ag", "relative_intensity": null, "raman_active": true, "kinetic_energy": "O 98%", "motion": "bends SO₄ groups"}, {"frequency_cm-1": 485, "symmetry": "Bg", "relative_intensity": null, "raman_active": true, "kinetic_energy": "O 97%", "motion": "bends SO₄ groups"}, {"frequency_cm-1": 487, "symmetry": "Bu (⊥ b)", "relative_intensity": 2, "raman_active": false, "kinetic_energy": "O 99%", "motion": "bends SO₄ groups"}, {"frequency_cm-1": 496, "symmetry": "Au (∥ b)", "relative_intensity": 0, "raman_active": false, "kinetic_energy": "O 95%", "motion": "bends SO₄ groups"}, {"frequency_cm-1": 547, "symmetry": "Au (∥ b)", "relative_intensity": 1, "raman_active": false, "kinetic_energy": "H 59%, O 32%", "motion": "turns H₂O groups"}, {"frequency_cm-1": 549, "symmetry": "Bg", "relative_intensity": null, "raman_active": true, "kinetic_energy": "H 70%, O 24%", "motion": "turns H₂O groups"}, {"frequency_cm-1": 551, "symmetry": "Bu (⊥ b)", "relative_intensity": 20, "raman_active": false, "kinetic_energy": "H 66%, O 27%", "motion": "turns H₂O groups"}, {"frequency_cm-1": 555, "symmetry": "Ag", "relative_intensity": null, "raman_active": true, "kinetic_energy": "H 63%, O 30%", "motion": "turns H₂O groups"}, {"frequency_cm-1": 576, "symmetry": "Bu (⊥ b)", "relative_intensity": 0, "raman_active": false, "kinetic_energy": "O 65%, S 25%", "motion": "bends SO₄ groups"}, {"frequency_cm-1": 577, "symmetry": "Au (∥ b)", "relative_intensity": 17, "raman_active": false, "kinetic_energy": "O 65%, S 24%", "motion": "bends SO₄ groups"}, {"frequency_cm-1": 582, "symmetry": "Au (∥ b)", "relative_intensity": 0, "raman_active": false, "kinetic_energy": "O 73%, S 24%", "motion": "bends SO₄ groups"}, {"frequency_cm-1": 588, "symmetry": "Bu (⊥ b)", "relative_intensity": 4, "raman_active": false, "kinetic_energy": "O 74%, S 24%", "motion": "bends SO₄ groups"}, {"frequency_cm-1": 592, "symmetry": "Ag", "relative_intensity": null, "raman_active": true, "kinetic_energy": "O 72%, S 22%", "motion": "bends SO₄ groups"}, {"frequency_cm-1": 596, "symmetry": "Bg", "relative_intensity": null, "raman_active": true, "kinetic_energy": "O 75%, S 20%", "motion": "bends SO₄ groups"}, {"frequency_cm-1": 598, "symmetry": "Ag", "relative_intensity": null, "raman_active": true, "kinetic_energy": "O 76%, S 23%", "motion": "bends SO₄ groups"}, {"frequency_cm-1": 602, "symmetry": "Bg", "relative_intensity": null, "raman_active": true, "kinetic_energy": "O 76%, S 21%", "motion": "bends SO₄ groups"}, {"frequency_cm-1": 605, "symmetry": "Au (∥ b)", "relative_intensity": 2, "raman_active": false, "kinetic_energy": "O 75%, S 20%", "motion": "bends SO₄ groups"}, {"frequency_cm-1": 608, "symmetry": "Ag", "relative_intensity": null, "raman_active": true, "kinetic_energy": "O 75%, S 21%", "motion": "bends SO₄ groups"}, {"frequency_cm-1": 613, "symmetry": "Bu (⊥ b)", "relative_intensity": 7, "raman_active": false, "kinetic_energy": "O 78%, S 19%", "motion": "bends SO₄ groups"}, {"frequency_cm-1": 615, "symmetry": "Bg", "relative_intensity": null, "raman_active": true, "kinetic_energy": "O 74%, S 19%", "motion": "bends SO₄ groups"}, {"frequency_cm-1": 615, "symmetry": "Bu (⊥ b)", "relative_intensity": 0, "raman_active": false, "kinetic_energy": "O 62%, H 23%, S 15%", "motion": "bends SO₄ groups"}, {"frequency_cm-1": 616, "symmetry": "Ag", "relative_intensity": null, "raman_active": true, "kinetic_energy": "O 63%, H 21%, S 16%", "motion": "bends SO₄ groups"}, {"frequency_cm-1": 617, "symmetry": "Au (∥ b)", "relative_intensity": 1, "raman_active": false, "kinetic_energy": "O 61%, H 24%", "motion": "bends SO₄ groups"}, {"frequency_cm-1": 621, "symmetry": "Bg", "relative_intensity": null, "raman_active": true, "kinetic_energy": "O 65%, H 18%, S 17%", "motion": "bends SO₄ groups"}, {"frequency_cm-1": 626, "symmetry": "Bg", "relative_intensity": null, "raman_active": true, "kinetic_energy": "O 70%, S 21%", "motion": "bends SO₄ groups"}, {"frequency_cm-1": 632, "symmetry": "Bu (⊥ b)", "relative_intensity": 13, "raman_active": false, "kinetic_energy": "O 72%, S 24%", "motion": "bends SO₄ groups"}, {"frequency_cm-1": 633, "symmetry": "Ag", "relative_intensity": null, "raman_active": true, "kinetic_energy": "O 65%, S 23%", "motion": "bends SO₄ groups"}, {"frequency_cm-1": 643, "symmetry": "Au (∥ b)", "relative_intensity": 0, "raman_active": false, "kinetic_energy": "O 74%, S 20%", "motion": "bends SO₄ groups"}, {"frequency_cm-1": 651, "symmetry": "Bg", "relative_intensity": null, "raman_active": true, "kinetic_energy": "O 77%, S 22%", "motion": "bends SO₄ groups"}, {"frequency_cm-1": 652, "symmetry": "Bu (⊥ b)", "relative_intensity": 6, "raman_active": false, "kinetic_energy": "O 78%, S 20%", "motion": "bends SO₄ groups"}, {"frequency_cm-1": 653, "symmetry": "Au (∥ b)", "relative_intensity": 1, "raman_active": false, "kinetic_energy": "O 76%, S 21%", "motion": "bends SO₄ groups"}, {"frequency_cm-1": 653, "symmetry": "Ag", "relative_intensity": null, "raman_active": true, "kinetic_energy": "O 73%, S 22%", "motion": "bends SO₄ groups"}, {"frequency_cm-1": 691, "symmetry": "Au (∥ b)", "relative_intensity": 21, "raman_active": false, "kinetic_energy": "H 75%, O 24%", "motion": "turns H₂O groups"}, {"frequency_cm-1": 696, "symmetry": "Ag", "relative_intensity": null, "raman_active": true, "kinetic_energy": "H 78%, O 20%", "motion": "turns H₂O groups"}, {"frequency_cm-1": 701, "symmetry": "Bg", "relative_intensity": null, "raman_active": true, "kinetic_energy": "H 74%, O 23%", "motion": "turns H₂O groups"}, {"frequency_cm-1": 703, "symmetry": "Bu (⊥ b)", "relative_intensity": 5, "raman_active": false, "kinetic_energy": "H 76%, O 22%", "motion": "turns H₂O groups"}, {"frequency_cm-1": 750, "symmetry": "Au (∥ b)", "relative_intensity": 2, "raman_active": false, "kinetic_energy": "H 93%", "motion": "turns H₂O groups"}, {"frequency_cm-1": 751, "symmetry": "Bu (⊥ b)", "relative_intensity": 4, "raman_active": false, "kinetic_energy": "H 94%", "motion": "turns H₂O groups"}, {"frequency_cm-1": 751, "symmetry": "Ag", "relative_intensity": null, "raman_active": true, "kinetic_energy": "H 91%", "motion": "turns H₂O groups"}, {"frequency_cm-1": 753, "symmetry": "Bg", "relative_intensity": null, "raman_active": true, "kinetic_energy": "H 94%", "motion": "turns H₂O groups"}, {"frequency_cm-1": 991, "symmetry": "Bu (⊥ b)", "relative_intensity": 1, "raman_active": false, "kinetic_energy": "O 98%", "motion": "stretches S–O symmetrically"}, {"frequency_cm-1": 991, "symmetry": "Bg", "relative_intensity": null, "raman_active": true, "kinetic_energy": "O 99%", "motion": "stretches S–O symmetrically"}, {"frequency_cm-1": 992, "symmetry": "Au (∥ b)", "relative_intensity": 0, "raman_active": false, "kinetic_energy": "O 98%", "motion": "stretches S–O symmetrically"}, {"frequency_cm-1": 993, "symmetry": "Bg", "relative_intensity": null, "raman_active": true, "kinetic_energy": "O 97%", "motion": "stretches S–O symmetrically"}, {"frequency_cm-1": 994, "symmetry": "Au (∥ b)", "relative_intensity": 0, "raman_active": false, "kinetic_energy": "O 97%", "motion": "stretches S–O symmetrically"}, {"frequency_cm-1": 994, "symmetry": "Ag", "relative_intensity": null, "raman_active": true, "kinetic_energy": "O 98%", "motion": "stretches S–O symmetrically"}, {"frequency_cm-1": 995, "symmetry": "Bu (⊥ b)", "relative_intensity": 2, "raman_active": false, "kinetic_energy": "O 98%", "motion": "stretches S–O symmetrically"}, {"frequency_cm-1": 997, "symmetry": "Ag", "relative_intensity": null, "raman_active": true, "kinetic_energy": "O 97%", "motion": "stretches S–O symmetrically"}, {"frequency_cm-1": 1071, "symmetry": "Ag", "relative_intensity": null, "raman_active": true, "kinetic_energy": "O 57%, S 43%", "motion": "stretches S–O antisymmetrically"}, {"frequency_cm-1": 1072, "symmetry": "Au (∥ b)", "relative_intensity": 0, "raman_active": false, "kinetic_energy": "O 57%, S 42%", "motion": "stretches S–O antisymmetrically"}, {"frequency_cm-1": 1075, "symmetry": "Bg", "relative_intensity": null, "raman_active": true, "kinetic_energy": "O 57%, S 43%", "motion": "stretches S–O antisymmetrically"}, {"frequency_cm-1": 1084, "symmetry": "Au (∥ b)", "relative_intensity": 95, "raman_active": false, "kinetic_energy": "O 56%, S 43%", "motion": "stretches S–O antisymmetrically"}, {"frequency_cm-1": 1086, "symmetry": "Bu (⊥ b)", "relative_intensity": 53, "raman_active": false, "kinetic_energy": "O 56%, S 43%", "motion": "stretches S–O antisymmetrically"}, {"frequency_cm-1": 1090, "symmetry": "Ag", "relative_intensity": null, "raman_active": true, "kinetic_energy": "O 55%, S 44%", "motion": "stretches S–O antisymmetrically"}, {"frequency_cm-1": 1095, "symmetry": "Bu (⊥ b)", "relative_intensity": 26, "raman_active": false, "kinetic_energy": "O 55%, S 44%", "motion": "stretches S–O antisymmetrically"}, {"frequency_cm-1": 1101, "symmetry": "Bg", "relative_intensity": null, "raman_active": true, "kinetic_energy": "O 56%, S 44%", "motion": "stretches S–O antisymmetrically"}, {"frequency_cm-1": 1108, "symmetry": "Ag", "relative_intensity": null, "raman_active": true, "kinetic_energy": "O 57%, S 43%", "motion": "stretches S–O antisymmetrically"}, {"frequency_cm-1": 1110, "symmetry": "Bu (⊥ b)", "relative_intensity": 100, "raman_active": false, "kinetic_energy": "O 57%, S 43%", "motion": "stretches S–O antisymmetrically"}, {"frequency_cm-1": 1119, "symmetry": "Au (∥ b)", "relative_intensity": 5, "raman_active": false, "kinetic_energy": "O 55%, S 44%", "motion": "stretches S–O antisymmetrically"}, {"frequency_cm-1": 1120, "symmetry": "Ag", "relative_intensity": null, "raman_active": true, "kinetic_energy": "O 56%, S 43%", "motion": "stretches S–O antisymmetrically"}, {"frequency_cm-1": 1128, "symmetry": "Ag", "relative_intensity": null, "raman_active": true, "kinetic_energy": "O 56%, S 44%", "motion": "stretches S–O antisymmetrically"}, {"frequency_cm-1": 1130, "symmetry": "Bg", "relative_intensity": null, "raman_active": true, "kinetic_energy": "O 56%, S 44%", "motion": "stretches S–O antisymmetrically"}, {"frequency_cm-1": 1130, "symmetry": "Au (∥ b)", "relative_intensity": 13, "raman_active": false, "kinetic_energy": "O 56%, S 43%", "motion": "stretches S–O antisymmetrically"}, {"frequency_cm-1": 1131, "symmetry": "Bu (⊥ b)", "relative_intensity": 71, "raman_active": false, "kinetic_energy": "O 56%, S 43%", "motion": "stretches S–O antisymmetrically"}, {"frequency_cm-1": 1138, "symmetry": "Bg", "relative_intensity": null, "raman_active": true, "kinetic_energy": "O 56%, S 43%", "motion": "stretches S–O antisymmetrically"}, {"frequency_cm-1": 1143, "symmetry": "Bu (⊥ b)", "relative_intensity": 28, "raman_active": false, "kinetic_energy": "O 55%, S 44%", "motion": "stretches S–O antisymmetrically"}, {"frequency_cm-1": 1144, "symmetry": "Ag", "relative_intensity": null, "raman_active": true, "kinetic_energy": "O 56%, S 44%", "motion": "stretches S–O antisymmetrically"}, {"frequency_cm-1": 1153, "symmetry": "Bg", "relative_intensity": null, "raman_active": true, "kinetic_energy": "O 55%, S 44%", "motion": "stretches S–O antisymmetrically"}, {"frequency_cm-1": 1156, "symmetry": "Au (∥ b)", "relative_intensity": 3, "raman_active": false, "kinetic_energy": "O 55%, S 44%", "motion": "stretches S–O antisymmetrically"}, {"frequency_cm-1": 1201, "symmetry": "Bg", "relative_intensity": null, "raman_active": true, "kinetic_energy": "O 56%, S 44%", "motion": "stretches S–O antisymmetrically"}, {"frequency_cm-1": 1210, "symmetry": "Au (∥ b)", "relative_intensity": 6, "raman_active": false, "kinetic_energy": "O 56%, S 44%", "motion": "stretches S–O antisymmetrically"}, {"frequency_cm-1": 1220, "symmetry": "Bu (⊥ b)", "relative_intensity": 7, "raman_active": false, "kinetic_energy": "O 56%, S 43%", "motion": "stretches S–O antisymmetrically"}, {"frequency_cm-1": 1647, "symmetry": "Au (∥ b)", "relative_intensity": 4, "raman_active": false, "kinetic_energy": "H 93%", "motion": "bends H₂O groups"}, {"frequency_cm-1": 1648, "symmetry": "Bu (⊥ b)", "relative_intensity": 5, "raman_active": false, "kinetic_energy": "H 93%", "motion": "bends H₂O groups"}, {"frequency_cm-1": 1657, "symmetry": "Ag", "relative_intensity": null, "raman_active": true, "kinetic_energy": "H 93%", "motion": "bends H₂O groups"}, {"frequency_cm-1": 1659, "symmetry": "Bg", "relative_intensity": null, "raman_active": true, "kinetic_energy": "H 93%", "motion": "bends H₂O groups"}, {"frequency_cm-1": 3508, "symmetry": "Ag", "relative_intensity": null, "raman_active": true, "kinetic_energy": "H 96%", "motion": "stretches O–H symmetrically"}, {"frequency_cm-1": 3510, "symmetry": "Au (∥ b)", "relative_intensity": 18, "raman_active": false, "kinetic_energy": "H 96%", "motion": "stretches O–H symmetrically"}, {"frequency_cm-1": 3511, "symmetry": "Bu (⊥ b)", "relative_intensity": 19, "raman_active": false, "kinetic_energy": "H 96%", "motion": "stretches O–H symmetrically"}, {"frequency_cm-1": 3513, "symmetry": "Bg", "relative_intensity": null, "raman_active": true, "kinetic_energy": "H 96%", "motion": "stretches O–H symmetrically"}, {"frequency_cm-1": 3558, "symmetry": "Bg", "relative_intensity": null, "raman_active": true, "kinetic_energy": "H 92%", "motion": "stretches O–H antisymmetrically"}, {"frequency_cm-1": 3560, "symmetry": "Ag", "relative_intensity": null, "raman_active": true, "kinetic_energy": "H 92%", "motion": "stretches O–H antisymmetrically"}, {"frequency_cm-1": 3563, "symmetry": "Bu (⊥ b)", "relative_intensity": 81, "raman_active": false, "kinetic_energy": "H 92%", "motion": "stretches O–H antisymmetrically"}, {"frequency_cm-1": 3564, "symmetry": "Au (∥ b)", "relative_intensity": 19, "raman_active": false, "kinetic_energy": "H 92%", "motion": "stretches O–H antisymmetrically"}]}, "structure": {"cell": {"a": 10.151, "b": 8.525, "c": 10.329, "beta": 118.29}, "sites": [["K", "4e", 0.2153, 0.183, 0.1916], ["Ce", "4e", 0.2654, 0.6625, 0.0387], ["H", "4e", 0.2701, 0.5129, 0.4219], ["H", "4e", 0.3975, 0.0125, 0.0826], ["S", "4e", 0.0444, 0.6318, 0.1766], ["S", "4e", 0.4827, 0.689, 0.8939], ["O", "4e", 0.0447, 0.7458, 0.068], ["O", "4e", 0.064, 0.7117, 0.3108], ["O", "4e", 0.0998, 0.0483, 0.3869], ["O", "4e", 0.172, 0.5227, 0.2115], ["O", "4e", 0.3003, 0.5373, 0.5246], ["O", "4e", 0.3326, 0.6142, 0.83], ["O", "4e", 0.4049, 0.0833, 0.6103], ["O", "4e", 0.4724, 0.6709, 0.3037], ["O", "4e", 0.4765, 0.2354, 0.454]], "relaxed_in": "r²SCAN+U (U = 1 eV on Ce)", "starting_structure": "a measured one from the Crystallography Open Database"}, "ground_state": {"method": "r²SCAN+U", "program": "dft", "energy_above_hull_meV_per_atom": 3, "magnetic_order": "ferromagnetic", "kind_of_order_is_decided_in_this_method": false}, "notes_on_the_results": {"notes": ["The second strongest line, at 1084 cm⁻¹, is 95% as strong as the strongest, so a small error could make them change places.", "The Born charges, as means over directions and each element's atoms, are 1.25 for K, 4.19 for Ce, 0.56 for H, 3.59 for S and −1.53 for O. A line's dipole needn't follow from the mean Born charges, since their principal values run from 0.27 to 1.09 for H, from 2.60 to 4.34 for S and from −3.33 to −0.70 for O.", "The remaining notes are on the crystal's structure and ground state.", "The magnetic order is undecided, since the lowest states are too close to rank with confidence."]}, "run_times": {"this_property": ["r²SCAN+U finite-difference Γ-point phonons with their ground state (60 atoms, 24 k-points, spin-polarised): 4.3 h on 16 vCPUs (AMD EPYC).", "r²SCAN+U single point with Berry-phase polarisation, 91 runs (60 atoms, 36 k-points, spin-polarised): 8.6 to 61 min each on 16 vCPUs, summing to 29 h.", "HSE06 single point (60 atoms, 6 k-points, spin-polarised): 34 min on 16 vCPUs (Intel Xeon).", "HSE06 DFPT permittivity and Born charges with their ground state (60 atoms, 6 k-points, spin-polarised): 87 min on 32 vCPUs (Intel Xeon).", "Together these used 586 vCPU-hours."]}}